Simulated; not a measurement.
{"formula": "La2NiIr3As4", "space_group": "P-4m2", "property": "magnetic ground state among collinear orders", "method": {"name": "r²SCAN", "program": "dft", "known_error": "On metals of V to Ni other than oxides and halides in our tests, it told rightly whether a magnet has a net moment or is an antiferromagnet in 82 of 96, made strong magnets' net moments 14% too large on average, and gave moments to 13 of 22 that have no magnetic order. Its competing phases and elements may have used any of our builds. Put on one zero, their energies agreed within 0.13 meV per atom in nine of ten, but about one magnetic run in fifty ended in another state."}, "notes": ["The moments are spins alone, and a site's is that within a sphere whose radius is about 0.4 of its atom's shortest bond.", "A label such as Ir1 counts that element's sites, in the structure's order.", "The values with spin–orbit coupling rest on a further run, with no atom moved and the spins started along c. All the others leave it out.", "Plain r²SCAN's moments in the antiferromagnetic metals that we tested were about right where the measured ones are large, but 1 to 2 μB too high where those are about 2 μB or less. Plain r²SCAN also gives moments, small or large, to many metals that have no magnetic order."], "caution": "Some of these results are doubtful; see the notes after them.", "structure": {"cell": {"a": 4.348, "c": 9.827}, "sites": [["La", "2g", 0, 0.5, 0.2508], ["Ni", "1a", 0, 0, 0], ["Ir", "1b", 0.5, 0.5, 0], ["Ir", "2g", 0, 0.5, 0.6157], ["As", "1c", 0.5, 0.5, 0.5], ["As", "1d", 0, 0, 0.5], ["As", "2g", 0, 0.5, 0.8683]], "relaxed_in": "r²SCAN", "starting_structure": "a calculated one from the Alexandria database"}, "values": {"magnetic_order": "antiferromagnetic", "kind_of_order_is_decided_in_this_method": false, "net_moment_μB_per_formula_unit": 0.0, "site_moments_μB": {"Ni": [0.66, -0.66], "Ir1": [0.36, -0.36], "As3": [0.03, -0.03]}, "with_spin_orbit": {"sizes_of_spin_moments_μB": {"Ni": 0.64, "Ir": {"from": 0.0, "to": 0.35}}}, "without_it_on_the_same_k_points": {"sizes_of_spin_moments_μB": {"Ni": 0.68, "Ir": {"from": 0.0, "to": 0.36}}}, "list_of_orders": [{"order": "the ground state's order (spins opposed in none of the Ni–Ni pairs at 4.34 Å and all at 9.85 Å)", "energy_meV_per_magnetic_atom": -1.8}, {"order": "parallel spins", "energy_meV_per_magnetic_atom": 0}, {"order": "spins opposed in half of the Ni–Ni pairs at 4.34 Å and all at 9.85 Å (0.3 μB on Ni and no moment on Ir)", "energy_meV_per_magnetic_atom": 11.3}, {"order": "spins opposed in half of the Ni–Ni pairs at 4.34 Å and none at 9.85 Å (0.3 μB on Ni and no moment on Ir)", "energy_meV_per_magnetic_atom": 11.6}]}, "ground_state": {"method": "r²SCAN", "program": "dft", "energy_above_hull_meV_per_atom": 26}, "notes_on_the_results": {"notes": ["By their coarse meshes of k-points, the list's energies can be several meV off.", "The magnetic order is undecided, since the lowest states are too close to rank with confidence. One of them has a net moment of 1.1 μB per formula unit, and the values are for another. Spins are parallel out to 9.72 Å, and opposed in all of the Ir1–Ir1 pairs at 9.83 Å and in all of the Ni–Ni pairs at 9.83 Å. The spins form alternating (001) layers, 9.8 Å apart.", "This is the lowest state found from 11 collinear starts. The list's distances and energies, per magnetic atom, are from rougher runs with fewer k-points, on the structure relaxed from parallel spins. With the two compared states relaxed and with the full k-points, this state lies 0.4 meV per magnetic atom below parallel spins. The list leaves out the state without moments, which lies at +14.5. The atoms that count as magnetic here are all of the Ni and 1/3 of the Ir."]}}